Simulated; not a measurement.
{"formula": "Sc4Pt5In", "space_group": "P4/mmm", "property": "plasma frequency and Fermi velocity", "method": {"name": "r²SCAN", "program": "The DFT code and BoltzTraP2 26.3.1", "known_error": "In our tests on 28 metals, its plasma frequencies missed the measured ones by 13% in the median and were mostly too high, most of all in the magnets Fe and FeSn, at 1.7 and 2.6 times the measured."}, "notes": ["BoltzTraP2 interpolated the bands from 768 irreducible k-points. The sums over the Fermi surface are at 300 K, without spin–orbit coupling. The plasma frequency is Drude's, unscreened. All electrons are taken to have one mean free path λ, which isn't calculated. Correlations that make electrons heavier are left out."], "caution": "The crystal's structure or ground state is in some doubt; see the notes after the results.", "structure": {"cell": {"a": 3.296, "c": 16.336}, "sites": [["Sc", "2g", 0, 0, 0.1007], ["Sc", "2g", 0, 0, 0.3024], ["Pt", "1c", 0.5, 0.5, 0], ["Pt", "2h", 0.5, 0.5, 0.2006], ["Pt", "2h", 0.5, 0.5, 0.3957], ["In", "1b", 0, 0, 0.5]], "relaxed_in": "r²SCAN", "starting_structure": "a calculated one from the Alexandria database"}, "values": {"plasma_frequency_eV": 5.93, "rms_fermi_velocity_1e5_m_per_s": 7.42, "resistivity_times_mean_free_path_1e-16_ohm_m2": 10.6, "lowest_plasma_frequency_eV": 4.81, "highest_plasma_frequency_eV": 6.42, "resistivity_times_mean_free_path_along_best_axis_1e-16_ohm_m2": 9.22, "resistivity_times_mean_free_path_along_worst_axis_1e-16_ohm_m2": 15.4}, "ground_state": {"method": "r²SCAN", "program": "dft", "energy_above_hull_meV_per_atom": 33, "magnetic_order": "none"}, "notes_on_the_results": {"notes": ["The plasma frequency is 6.42 eV in the ab plane and 4.81 along c, with a root mean square of 5.93. On their own k-mesh, these sums have 0.43 states per eV and atom at the Fermi level.", "The resistivity times λ is 9.22 × 10⁻¹⁶ Ω m² in the ab plane and 15.4 along c, with a harmonic mean of 10.6.", "The remaining notes are on the crystal's structure and ground state.", "Another structure of this formula, one from our own calculations in space group P4/m, lies 33 meV per atom below the crystal."]}, "run_times": {"this_property": ["r²SCAN single point with band energies (10 atoms, 288 k-points, bands at 56 k-points): 20 s on 4 vCPUs (AMD EPYC).", "r²SCAN single point with band energies, 6 runs (10 atoms, 288 k-points): from 12 s (bands at 128 k-points) to 26 s (bands at 768 k-points) on 16 vCPUs (AMD EPYC), summing to 2.0 min.", "BoltzTraP2, band interpolation and Boltzmann transport, 4 runs (10 atoms, 7 bands): from 14 s (304 irreducible k-points) to 25 s (768 irreducible k-points) on 4 vCPUs (Intel Xeon), summing to 72 s.", "Together these used 38 vCPU-minutes."]}}